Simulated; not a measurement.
{"formula": "GdMoO5", "space_group": "P2_1/c", "property": "a calculation that gave no result", "of": {"calculation": "the dielectric response"}, "method": {"name": "the dielectric response, for the crystal as relaxed in r²SCAN", "program": "dft"}, "notes": ["Perturbation theory here doesn't take r²SCAN with spin. So this calculation moves atoms for the vibrations and the Born charges, and takes the electronic permittivity from HSE06, or failing that from PBEsol. It also repeats the whole in PBEsol, for comparison.", "The remaining notes are on the crystal's structure and ground state.", "The gap in r²SCAN is typically 20 to 30% too narrow, by our tests.", "r²SCAN can choose the wrong magnetic order, or give one to a crystal that really has none."], "caution": "The crystal's structure or ground state is in some doubt; see the notes after the results.", "structure": {"cell": {"a": 5.324, "b": 12.596, "c": 6.927, "beta": 116.42}, "sites": [["Gd", "4e", 0.1575, 0.0612, 0.2839], ["Mo", "4e", 0.4176, 0.1361, 0.8554], ["O", "4e", 0.0455, 0.5549, 0.9884], ["O", "4e", 0.2101, 0.0578, 0.9551], ["O", "4e", 0.2693, 0.6596, 0.419], ["O", "4e", 0.2722, 0.2389, 0.2659], ["O", "4e", 0.4845, 0.5771, 0.8392]], "relaxed_in": "r²SCAN", "starting_structure": "a calculated one from the Alexandria database"}, "ground_state": {"method": "r²SCAN", "program": "dft", "energy_above_hull_meV_per_atom": 53, "magnetic_order": "antiferromagnetic", "kind_of_order_is_decided_in_this_method": false}, "notes_on_the_results": {"notes": ["The electrons settled in another magnetic state.", "The remaining notes are on the crystal's structure and ground state.", "The magnetic order is undecided, since the lowest states are too close to rank with confidence."]}, "run_times": {"this_calculation": ["r²SCAN single point with Berry-phase polarisation, 27 runs (28 atoms, 90 k-points, spin-polarised): 4.1 to 41 min each on 16 vCPUs (AMD EPYC), summing to 3.5 h."]}}